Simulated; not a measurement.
{"formula": "CaSc6Se8", "space_group": "Fm-3m", "property": "optical response and colour of a metal", "method": {"name": "r²SCAN", "program": "dft", "known_error": "In our tests on 21 metals, its reflectance near 633 nm missed the measured one by 4 percentage points in the median, but by 19 to 28 in copper, TiN and AuAl₂, and in an earlier test by 38 in VN."}, "notes": ["The spectrum is that of independent particles, without local fields or spin–orbit coupling. The free electrons' damping isn't calculated, but taken as 0.1 eV. The transitions between bands are smeared by 0.1 eV, and their lifetimes, which would smooth peaks and dips, are left out.", "A reflectance is a flat surface's at normal incidence, and the colour is that of its mirror reflection in daylight. They and ε are means over polarisations. The film is free-standing and has that mean ε, and the sunlight is AM1.5G. The sphere is far smaller than the wavelength, and a value for a range is a mean over photon energy. The dip is the lowest clear local minimum from 390 to 750 nm, and its place is only rough.", "The lowest plasmon is taken as the first energy at which ε₁ rises through zero with an ε₂ under 2, or under 5 if that zero is sharp. The strongest peak of energy loss can lie far higher."], "values": {"unscreened_plasma_energy_of_free_electrons_eV": 4.0, "lowest_plasmon_eV": 1.69, "interband_onset_eV": null, "width_of_clear_window_above_plasmon_eV": 0.0, "reflectance_percent": {"450 nm": 29, "550 nm": 15, "633 nm": 6, "650 nm": 5}, "permittivity_at_633_nm": {"ε1": 2.4, "ε2": 0.87}, "dip_in_reflectance": {"wavelength_nm": 660, "reflectance_percent": 5}, "interband_ε2": {"0.5 eV": 2.5, "0.75 eV": 3.9, "1 eV": 5.8, "1.25 eV": 2.9, "1.5 eV": 1.8, "2 eV": 0.58, "3 eV": 7.3, "5 eV": 6.7}, "colour_CIELAB": {"L*": 45, "a*": -6, "b*": -26, "C*": 27}, "sunlight_absorbed_by_an_opaque_piece_percent": 60, "daylight_through_a_10_nm_film_percent": 88, "absorption_of_a_small_sphere_in_water_um2_per_um3": {"400 to 700 nm": 6.4, "700 to 1350 nm": 26}, "mean_interband_ε2_from_800_to_2500_nm": 3.6}, "structure": {"cell": {"a": 10.945}, "sites": [["Ca", "4a", 0, 0, 0], ["Sc", "24d", 0, 0.25, 0.25], ["Se", "8c", 0.25, 0.25, 0.25], ["Se", "24e", 0.2593, 0, 0]], "relaxed_in": "r²SCAN", "starting_structure": "a calculated one from the Alexandria database"}, "ground_state": {"method": "r²SCAN", "program": "dft", "energy_above_hull_meV_per_atom": 56, "magnetic_order": "none"}, "notes_on_the_results": {"notes": ["With the transitions between bands, the lowest plasmon lies at 1.69 eV, where the mean ε₁ rises through zero and ε₂, with the free electrons' part, is 1.5.", "Up to 8 eV, the mean ε₂ of the transitions between bands has local peaks of 6.5 at 0.9 eV, 7.3 at 3.0 eV and 8.8 at 4.3 eV. It is already over 1 at 0.3 eV, the lowest energy that is looked at, so no onset is given. But it falls under 1 higher up. Counting only energies below 5 eV, it stays there longest from 1.79 eV, and that stretch ends at 2.48 eV. It is over 1 at the plasmon, so no clear window, in which it would stay under 1, opens there.", "Between 0.5 and 5 eV, a small sphere of it in water absorbs with its most prominent peak at 1.43 eV, where its cross-section for each volume is 55 μm² per μm³ and ε is −2.9 + 2.6i. The sphere's plasmon needs ε₁ near −3.5 and a small ε₂."]}, "run_times": {"this_property": ["r²SCAN single point with independent-particle optics (15 atoms, 6×6×6 k-mesh, 231 bands, k·p interpolation between the k-points): 3.0 min on 4 vCPUs (Intel Xeon)."]}}